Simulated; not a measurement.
{"formula": "Cs2PdC2", "space_group": "P-3m1", "property": "Seebeck coefficient against doping and temperature", "of": {"carriers": "electrons"}, "method": {"name": "Boltzmann equation at a constant relaxation time, on r²SCAN's bands with spin–orbit coupling", "program": "The DFT code and BoltzTraP2 26.3.1", "known_error": "In our only tests with gaps over 1 eV in r²SCAN, on three oxides and TiCoSb, whose gaps reach 2.2 eV, it fell short of all 14 measured coefficients, typically by a third."}, "notes": ["BoltzTraP2 interpolated the bands from 376 k-points that symmetry leaves distinct, and misses further points near the edges by about 1 meV.", "Each mass is that of one parabolic band with as many electrons and the same conductivity or Seebeck coefficient.", "The values without an axis are for grains of all orientations side by side.", "While one sign of carrier conducts, the coefficient depends on how the relaxation time changes with energy, and not on its length. The second set of values has scattering in proportion to the density of states, which in doped crystals missed measurements by more, nearly always falling short, and sometimes had the wrong sign.", "The highest power factor is sought among the dopings of 10¹⁷ to 10²¹ per cm³ that give the coefficient the carriers' own sign, and leave the Fermi level within 0.5 eV of the gap.", "Doping only moves the Fermi level in the static crystal's bands, which is crude at 10²¹ per cm³. Phonon drag and polarons are left out, and whether the crystal can be so doped or so heated isn't calculated.", "The remaining notes are on the crystal's structure and ground state.", "In an intermetallic compound, boride, carbide or silicide of a transition metal, the gap in r²SCAN can be too wide as well as too narrow."], "caution": "Some of these results are doubtful; see the notes after them.", "values": {"net_doping_per_cm3": [1e+18, 1e+19, 1e+20, 1e+21], "seebeck_coefficient_microvolt_per_K": {"300 K": [-504, -316, -178, -68], "600 K": [-661, -464, -278, -114], "900 K": [-723, -525, -330, -148]}, "seebeck_coefficient_with_scattering_by_density_of_states_microvolt_per_K": {"300 K": [-384, -194, -53, -41], "600 K": [-524, -329, -155, -69], "900 K": [-614, -416, -229, -93]}, "seebeck_coefficient_by_axis_microvolt_per_K": {"a": {"300 K": [-498, -310, -172, -59], "600 K": [-649, -452, -266, -102], "900 K": [-713, -515, -320, -142]}, "c": {"300 K": [-507, -319, -180, -71], "600 K": [-666, -469, -282, -118], "900 K": [-727, -529, -333, -150]}}, "conductivity_over_relaxation_time_1e18_per_ohm_m_s": {"300 K": [0.051, 0.5, 4.7, 38], "600 K": [0.043, 0.42, 4.1, 35], "900 K": [0.037, 0.37, 3.6, 32]}, "conductivity_over_relaxation_time_by_axis_1e18_per_ohm_m_s": {"a": {"300 K": [0.023, 0.23, 2.1, 15], "600 K": [0.018, 0.18, 1.7, 13], "900 K": [0.015, 0.15, 1.4, 12]}, "c": {"300 K": [0.11, 1.1, 10, 84], "600 K": [0.092, 0.92, 8.9, 79], "900 K": [0.081, 0.81, 8.0, 71]}}, "undoped_seebeck_coefficient_microvolt_per_K": {"900 K": -49}, "undoped_seebeck_coefficient_with_scattering_by_density_of_states_microvolt_per_K": {"900 K": -550}, "undoped_seebeck_coefficient_by_axis_microvolt_per_K": {"a": {"900 K": -1110}, "c": {"900 K": 130}}, "undoped_conductivity_over_relaxation_time_1e18_per_ohm_m_s": {"900 K": 0.00036}, "undoped_conductivity_over_relaxation_time_by_axis_1e18_per_ohm_m_s": {"a": {"900 K": 7.7e-05}, "c": {"900 K": 0.00091}}, "undoped_carriers_of_each_sign_per_cm3": {"900 K": 5200000000000000.0}, "fermi_level_above_the_conduction_band_bottom_eV": {"300 K": [-0.07, -0.01, 0.07, 0.2], "600 K": [-0.23, -0.11, 0.01, 0.19], "900 K": [-0.43, -0.25, -0.06, 0.16]}, "conductivity_mass_in_electron_masses": {"300 K": [0.55, 0.56, 0.6, 0.74], "600 K": [0.66, 0.66, 0.68, 0.8], "900 K": [0.77, 0.77, 0.78, 0.89]}, "seebeck_mass_in_electron_masses": {"300 K": [1.1, 1.2, 1.7, 2.3], "600 K": [1.8, 1.9, 2.0, 2.1], "900 K": [2.0, 2.0, 2.0, 2.0]}, "highest_power_factor_over_relaxation_time_1e10_W_per_m_K2_s": {"300 K": 21, "600 K": 49, "900 K": 70}, "doping_at_that_power_factor_per_cm3": {"300 K": 4e+20, "600 K": 6e+20, "900 K": 8e+20}, "seebeck_coefficient_at_that_power_factor_microvolt_per_K": {"300 K": -106, "600 K": -153, "900 K": -168}, "gap_of_these_bands_eV": 1.8}, "structure": {"cell": {"a": 5.678, "c": 5.279}, "sites": [["Cs", "2d", "1/3", "2/3", 0.2758], ["Pd", "1a", 0, 0, 0], ["C", "2c", 0, 0, 0.3804]], "relaxed_in": "r²SCAN", "starting_structure": "a measured one from the Crystallography Open Database"}, "ground_state": {"method": "r²SCAN", "program": "dft", "energy_above_hull_meV_per_atom": 0, "magnetic_order": "none"}, "notes_on_the_results": {"notes": ["The bands have a gap of 1.80 eV, against a gap of 1.89 eV without spin–orbit coupling.", "Within 0.3 eV of their bottom, the conduction bands have minima at A (one valley), at A (one valley, 0.06 eV higher) and at L (3 valleys, 0.09 eV higher). Valleys with a barrier of under 15 meV between them count as one.", "The undoped values hang on the gap, and the coefficient above all on the assumption that electrons and holes have the same relaxation time. At 900 K they hold only for a perfect crystal, since a real one's defects can outnumber so few carriers. At 900 K the coefficient can be tens of μV/K off, since the sums count no state over 18 kT from the Fermi level. At 300 and 600 K the gap is too wide for the sums to give them."]}, "run_times": {"this_property": ["r²SCAN+SOC single point with band energies, 3 runs (5 atoms, 80 k-points): from 8 s (bands at 42 k-points) to 24 s (bands at 120 k-points) on 16 vCPUs (Intel Xeon), summing to 55 s.", "BoltzTraP2, band interpolation and Boltzmann transport (5 atoms, 6 bands, 376 irreducible k-points): 7 s on 4 vCPUs (AMD EPYC).", "BoltzTraP2, band interpolation and search for valleys (5 atoms, 6 bands, 376 irreducible k-points): 5 s on 4 vCPUs (AMD EPYC).", "Together these used 15 vCPU-minutes."]}}